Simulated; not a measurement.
{"fragment": "Hf(HBr)NBr2", "formula": "HfHNBr3", "face": "HfN(100)", "about": "Part of a network of reactions for the thermal atomic layer deposition of HfN on itself. The slab was cut from the crystal at rev-vdW-DF2's lattice (a = 4.529 Å), and is 6.9 Å thick, with its lowest 50% of atoms held and Hf and N outermost. In rev-vdW-DF2 it had the lowest surface energy of 6 endings with the film's own formula, of 6 low-index faces that aren't polar, each in its smallest cell. In rev-vdW-DF2's tests of this slab with Cl, CO and an adatom, a finer k-mesh than the energies' moved an energy of adsorption by up to 0.02 eV (1.1%), a wider cell (where the site was the same) by 0.01 eV (0.6%), and more held layers by 0.07 eV (3.0%), where the percentages are of those energies' mean size. Its low work function can bring the program's warning of density in the vacuum, but 7.5 Å more vacuum moved the energies of NH₃, NH₂ and Br by at most 0.001 eV (0.1% of their binding). Vibrations are taken on a rigid slab, so by the reduced mass the stretch of a bond to one of its N, other than H's, can be a quarter or more too low.", "method": "Plane-wave PAW DFT. rev-vdW-DF2 made the structures and vibrations, from starts that learned potentials proposed, and r²SCAN+rVV10, optB88-vdW and RPBE are single points on those structures. optB88-vdW is close kin to rev-vdW-DF2, so their agreement shows little, and RPBE has no dispersion, so it binds large fragments too weakly. A star marks what is adsorbed. Each fragment is alone in its cell on a clean face, where a film that grows is crowded and rough. Energies are electronic, with no zero-point energy unless they say so. The slab is Hf40N40, with its lowest 40 atoms held, in a cell of 1.03 nm² by 25 Å, with a dipole correction. Its k-mesh is 2×2 shifted for structures and 3×3 for energies, which are extrapolated from a Gaussian smearing of 0.2 eV. Each energy had a search for lower electronic states. rev-vdW-DF2's also tested for a magnet, and the other methods have spin only where it found one. Free molecules and solids were relaxed in rev-vdW-DF2 too, in cells and meshes of their own, and each method has one cutoff for them and the slab. Atoms count as bonded within 1.22 times the sum of their covalent radii plus 0.1 Å, and hollows of different stacking aren't told apart. Wavenumbers are with the slab held still, so by the reduced mass the stretch of a bond to one of its atoms is too low, by up to about half where that atom is much the lighter.", "search": "The learned potential PET-MAD relaxed 112 starts, which were made by docking it at random sites. It then tried 96 changes to the lowest. Another learned potential relaxed 144 more starts. DFT relaxed 4 of the proposed structures.", "known_errors": ["Against 9 binding energies of H, O and small molecules on Ru, Rh and Ir, derived from measurements, the mean absolute error was 0.33 eV (29% of the mean size) in rev-vdW-DF2, 0.49 (43%) in r²SCAN+rVV10, 0.33 (29%) in optB88-vdW and 0.29 (25%) in RPBE. In rev-vdW-DF2, all of them were too strong. RPBE's error is mostly that of NH₃ and two alkanes, which it binds too weakly or not at all. In rev-vdW-DF2, 7 differences between them of over 0.2 eV (0.61 on average) were 25% off, and 100% had the right sign. So rev-vdW-DF2 missed our pass mark (0.2 eV and 25%, with differences under 50% off and 85% right in sign). Trends between faces are barely tested. No measured case had a halogen, a precursor or a large ligand, or was on Mo or a compound.", "In all 26 whole reactions that were checked against tabulated enthalpies (of metal halides, carbonyls and RuO₄), all four methods put the way from the gaseous precursor to the film too far uphill, by a mean 1.6 to 1.9 eV a molecule (47% to 57% of the mean size). Their spread doesn't show this error, and how it's shared among the steps is unknown.", "A random 75 early fragments were searched again, about three times as hard and from another seed. In rev-vdW-DF2 that found a state over 0.1 eV lower (3% of a mean formation energy) in 6 of them, by at most 0.8 eV. The larger ones among them had had about 50 to 65 starts on PET-MAD, where later ones have 112."], "first_starts_that_became_something_else_on_PET-MAD": {"HfNBr3* + H*": 55, "Hf(NH)Br3*": 17, "HfNBr2* + HBr*": 5, "HfNBr2* + Br* + H*": 3, "others": 1}, "formation_energy_eV": {"reaction": "Hf(solid) + 3 HBr(g) + NH3(g) → Hf(HBr)NBr2* + 2.5 H2(g)", "rev-vdW-DF2": -6.07, "r²SCAN+rVV10": -6.81, "optB88-vdW": -6.54, "RPBE": -4.35, "range": "2.46 eV, 41% of their mean size (0.74 eV without RPBE)", "signs": "agree"}, "in_rev-vdW-DF2": {"bonded": "Hf to 4 Hf and 1 N; Br to 1 Hf (×3); N to 1 Hf", "bonds_to_the_slab_Å": {"Hf1–N(s)": [2.13], "Hf1–Hf(s)": [2.98, 3.26, 3.3, 3.47], "Br2–Hf(s)": [3.04], "Br4–Hf(s)": [2.83], "Br5–Hf(s)": [2.91], "N6–Hf(s)": [2.01]}, "own_bonds_Å": {"Hf1–Br2": 3.26, "Br2–H3": 1.53, "Hf1–Br4": 2.64, "Hf1–Br5": 2.71, "Hf1–N6": 1.86}, "bader_charge_e": -0.93, "bader_charges_e": {"Hf1": 1.85, "Br2": -0.33, "H3": 0.21, "Br4": -0.67, "Br5": -0.61, "N6": -1.39}, "work_function_eV": {"clean": 2.87, "with_it": 3.4}, "d_band_centre_of_the_bonded_atoms_when_clean_eV": 1.44, "largest_move_of_a_slab_atom_Å": 0.31, "wavenumbers_cm-1": "35 50 55 58 72 86 95 106 112 148 182 195 239 467 555 585 783 1605", "poses_and_their_eV_above_it_on_the_structures_mesh": [["Hf to 4 Hf and 1 N; Br to 1 Hf (×3); N to 1 Hf", 0.0], ["Hf to 4 Hf and 1 N; Br to 1 Hf (×2); N to 1 Hf", 0.15], ["Hf to 4 Hf and 1 N; Br to 1 Hf (×2); N to 1 Hf", 0.37]], "structure_Å": "Hf1 0.00 0.00 2.23; Br2 2.67 -1.76 2.87; H3 1.30 -2.45 2.98; Br4 1.48 2.12 2.77; Br5 -0.77 -2.52 2.82; N6 -1.68 0.79 2.14; Hf(s) 2.29 -1.18 -0.09; Hf(s) -0.83 -2.23 -0.07; Hf(s) 1.26 1.96 -0.05; Hf(s) -1.93 0.93 0.15; N(s) 0.20 -0.13 0.11"}, "run_times": ["a search for a fragment's poses with the learned potential PET-MAD (86 atoms): 748 s on 16 vCPUs (Intel Xeon).", "relaxations with a learned potential, and not DFT (86 atoms): 28 s on one shared H100.", "rev-vdW-DF2 relaxation of a slab, 5 runs (80 to 86 atoms): 41 to 1,428 s each on 16 vCPUs (AMD EPYC, Intel Xeon).", "rev-vdW-DF2 single point on a slab, with a search for lower electronic states, 3 runs (80 to 86 atoms): 50 to 641 s each on 16 vCPUs (AMD EPYC, Intel Xeon).", "r²SCAN+rVV10 single point on a slab, with a search for lower electronic states, 2 runs (80 to 86 atoms): 185 to 629 s each on 16 vCPUs (AMD EPYC, Intel Xeon).", "optB88-vdW single point on a slab, with a search for lower electronic states, 2 runs (80 to 86 atoms): 68 to 110 s each on 16 vCPUs (AMD EPYC).", "RPBE single point on a slab, with a search for lower electronic states, 2 runs (80 to 86 atoms): 60 to 135 s each on 16 vCPUs (AMD EPYC, Intel Xeon).", "rev-vdW-DF2 force constants of an adsorbate by finite differences in the DFT code (86 atoms): 551 s on 16 vCPUs (Intel Xeon)."]}